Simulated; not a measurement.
{"formula": "Sr2Eu(PO4)2", "space_group": "R-3m", "property": "band gap", "method": {"name": "HSE06, without phonons or spin–orbit coupling", "program": "our DFT code", "known_error": "In our tests on three rock-salt chalcogenides of divalent europium, HSE06's gap was 1 to 1.5 eV narrower than the measured one, and we have no test on its other compounds."}, "notes": ["The least direct gap is taken within one spin.", "With divalent europium this gap depends on the code: VASP's is usually about 0.3 eV narrower than our DFT code's.", "HSE06 with spin–orbit coupling isn't set up here for magnets.", "Coordinates of k are in the reciprocal axes of the conventional cell.", "The remaining notes are on the crystal's structure and ground state.", "r²SCAN can make the volume of a compound of divalent Eu 5% too small.", "r²SCAN puts europium's filled 4f states too high, so the real gap may be much wider than r²SCAN's.", "r²SCAN can choose the wrong magnetic order, or give one to a crystal that really has none."], "caution": "The crystal's structure or ground state is in some doubt; see the notes after the results.", "structure": {"cell": {"a": 5.391, "c": 19.838}, "sites": [["Sr", "6c", 0, 0, 0.2067], ["Eu", "3a", 0, 0, 0], ["P", "6c", 0, 0, 0.4068], ["O", "6c", 0, 0, 0.3296], ["O", "18h", 0.156, 0.844, 0.5667]], "relaxed_in": "r²SCAN", "starting_structure": "a calculated one from the Open Quantum Materials Database"}, "values": {"band_gap_eV": 3.4, "gap_type": "indirect, but nearly direct", "valence_top_at": "zone-boundary point k = (0.5, 0, 0.5)", "conduction_bottom_at": "Γ", "least_direct_gap_eV": 3.42, "least_direct_gap_at": "Γ", "band_gap_with_spin_orbit_eV": null}, "ground_state": {"method": "r²SCAN", "program": "our DFT code", "energy_above_hull_meV_per_atom": 12, "band_gap_eV": 1.22, "magnetic_order": "ferromagnetic", "kind_of_order_is_decided_in_this_method": false}, "notes_on_the_results": {"notes": ["Both edges belong to the majority spin.", "The remaining notes are on the crystal's structure and ground state.", "The magnetic order is undecided, since the lowest states are too close to rank with confidence.", "The gap depends on the order: in r²SCAN and on the same k-points, another state, with opposed spins and no net moment, has a gap that is 0.12 eV wider."]}, "run_times": {"this_property": ["Our DFT code, HSE06 single point with band energies (13 atoms, 50 k-points, bands at 3 k-points, spin-polarised): 29 s on 16 vCPUs (Intel Xeon)."]}}